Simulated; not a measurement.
{"formula": "CsF", "space_group": "Fm-3m", "property": "a first look at the mean thermal expansion and, from orthorhombic up, each axis's", "method": {"name": "quasi-harmonic phonons in a learned potential, starting from the crystal as relaxed in r²SCAN", "program": "the learned potential PET-MAD", "settings": {"potential": "PET-MAD"}, "run_in": "PET-MAD", "by_quantity": ["bulk modulus: PET-MAD, Reuss's bound at 300 K, on a structure that the potential relaxed and DFT didn't", "Grüneisen parameter, linear thermal expansion: PET-MAD, quasi-harmonic to first order, on a structure that the potential relaxed and DFT didn't, at 300 K", "heat capacity: PET-MAD, quasi-harmonic to first order, at constant pressure, on a structure that the potential relaxed and DFT didn't, at 300 K"], "in_general": "The potential, not DFT, relaxes the crystal, whose phonons are calculated with it pulled and pushed. Grüneisen's relation gives the expansion, at the volume of 0 K. A potential's phonons can change erratically with strain. Which axis expands most is often wrong. The potential gives the forces and stresses. Our own scripts relax the crystal and take its compliance and force constants by finite differences, phonopy interpolates those, and the scripts sum over the modes.", "caveats": ["This first-order formula was chosen here over the full quasi-harmonic one because it matched measured expansions better, and this crystal may have been among those compared."]}, "values": {"mean_linear_thermal_expansion_at_300_K_by_a_learned_potential_in_10⁻⁶/K": 28.9, "mean_linear_thermal_expansion_from_300_to_1000_K_by_a_learned_potential_in_10⁻⁶/K": null, "mean_Grüneisen_parameter_at_300_K_by_a_learned_potential": 1.37, "thermal_pressure_coefficient_at_300_K_by_a_learned_potential_in_MPa/K": 2.01, "Reuss_bulk_modulus_at_300_K_by_a_learned_potential_in_GPa": "21.3 (and 23.9 at 0 K without vibrations)", "heat_capacity_at_constant_pressure_at_300_K_by_a_learned_potential_in_J/(K·mol_of_atoms)": 25.2, "thermal_expansion_along_a_at_300_K_by_a_learned_potential_in_10⁻⁶/K": 28.9, "thermal_expansion_along_b_at_300_K_by_a_learned_potential_in_10⁻⁶/K": 28.9, "thermal_expansion_along_c_at_300_K_by_a_learned_potential_in_10⁻⁶/K": 28.9}, "structure": {"cell": {"a": 6.012}, "sites": [["Cs", "4a", 0, 0, 0], ["F", "4b", 0.5, 0.5, 0.5]], "relaxed_in": "r²SCAN", "starting_structure": "a measured one from the Crystallography Open Database"}, "notes_on_the_results": {"notes": ["Thermal expansion, quasi-harmonic to first order, in the learned potential PET-MAD, which learned r²SCAN. The potential itself relaxed the crystal, to 27.16 Å³ per atom, and every value here is for that structure, which DFT didn't relax. The phonons are on a dense mesh, with the crystal pulled and pushed a little. It leaves out electrons, spins, defects, melting and other changes of phase, and any anharmonicity beyond the modes' shift with strain.", "At 300 K the mean linear coefficient is 28.9 × 10⁻⁶/K. The mean coefficient is 23.0 at 100 K, 27.8 at 200 K, 29.3 at 400 K and 29.5 at 500 K. By 700 K its mean length has changed by over 1.7%, beyond which this first-order theory isn't trusted. At face value, and if the crystal stays solid, it gives an average of 29.5 from 300 to 1000 K, which isn't counted as a result. The modes and the stiffness are kept as at 0 K, so a real crystal's coefficient usually rises further when hot.", "At 300 K the coefficient is the mean Grüneisen parameter, 1.37, times the heat capacity, 1.47 J/(K cm³), over three times the bulk modulus, 23.2 GPa by Reuss's bound, all at the volume that zero-point motion gives at 0 K. The first two multiply to the thermal pressure coefficient, by which the pressure rises at fixed volume: 2.01 MPa/K.", "The lower half of the modes, at 59 cm⁻¹ on average and with 95% of their kinetic energy on Cs, have a Grüneisen parameter of 0.76, and add 8.2 × 10⁻⁶/K to the mean coefficient. For the upper half (153 cm⁻¹, 95% on F) those are 2.00 and 20.7.", "Zero-point motion changes the static crystal's volume by +0.77%, and warming to 300 K by a further +2.01%. That takes the bulk modulus from the static crystal's 23.9 GPa to 21.3. The heat capacity at 300 K is 24.3 J/(K·mol of atoms) at constant volume, and 25.2 at constant pressure."]}, "run_times": {"this_calculation": ["The learned potential PET-MAD, relaxation (2 atoms): 17 s on 4 vCPUs (AMD EPYC).", "The learned potential PET-MAD, relaxation, and quasi-harmonic phonons in supercells (2-atom unit cell): 37 s on 4 vCPUs (AMD EPYC).", "Together these used 3.6 vCPU-minutes."]}}